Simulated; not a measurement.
{"formula": "Y2Ga3Al2", "space_group": "Cmcm", "property": "optical response and colour of a metal", "method": {"name": "r²SCAN", "program": "dft", "known_error": "In our tests on 21 metals, its reflectance near 633 nm missed the measured one by 4 percentage points in the median, but by 19 to 28 in copper, TiN and AuAl₂, and in an earlier test by 38 in VN."}, "notes": ["The spectrum is that of independent particles, without local fields or spin–orbit coupling. The free electrons' damping isn't calculated, but taken as 0.1 eV. The transitions between bands are smeared by 0.1 eV, and their lifetimes, which would smooth peaks and dips, are left out.", "A reflectance is a flat surface's at normal incidence, and the colour is that of its mirror reflection in daylight. They and ε are means over polarisations. The film is free-standing and has that mean ε, and the sunlight is AM1.5G. The sphere is far smaller than the wavelength, and a value for a range is a mean over photon energy.", "The lowest plasmon is taken as the first energy at which ε₁ rises through zero with an ε₂ under 2, or under 5 if that zero is sharp. The strongest peak of energy loss can lie far higher. Over 8 eV ε₁ often grazes zero, so the plasmon can be many eV wide, and another zero could have counted. Its energy hasn't been tested against measurement."], "structure": {"cell": {"a": 4.271, "b": 18.228, "c": 7.204}, "sites": [["Y", "4c", 0, 0.0528, 0.25], ["Y", "4c", 0, 0.8468, 0.25], ["Ga", "4c", 0, 0.2254, 0.25], ["Ga", "8f", 0, 0.441, 0.0748], ["Al", "8f", 0, 0.3128, 0.5587]], "relaxed_in": "r²SCAN", "starting_structure": "a calculated one from the Alexandria database"}, "values": {"unscreened_plasma_energy_of_free_electrons_eV": 3.72, "least_unscreened_plasma_energy_over_polarisations_eV": 2.34, "polarisation_of_plasmon_and_onset": "along c", "lowest_plasmon_eV": 14.24, "interband_onset_eV": null, "reflectance_percent": {"450 nm": 61, "550 nm": 60, "633 nm": 61, "650 nm": 61}, "permittivity_at_633_nm": {"ε1": -0.25, "ε2": 32}, "interband_ε2": {"0.5 eV": 67, "0.75 eV": 40, "1 eV": 32, "1.25 eV": 26, "1.5 eV": 27, "2 eV": 31, "3 eV": 16, "5 eV": 7.4}, "plasmonic_quality_−ε1/ε2_at_633_nm": 0.01, "colour_CIELAB": {"L*": 82, "a*": -1, "b*": 0, "C*": 1}, "sunlight_absorbed_by_an_opaque_piece_percent": 39, "daylight_through_a_10_nm_film_percent": 15, "width_of_hyperbolic_range_eV": 0.0, "absorption_of_a_small_sphere_in_water_um2_per_um3": {"400 to 700 nm": 11, "700 to 1350 nm": 4.6}, "mean_interband_ε2_from_800_to_2500_nm": 35}, "ground_state": {"method": "r²SCAN", "program": "dft", "energy_above_hull_meV_per_atom": 74, "magnetic_order": "none"}, "notes_on_the_results": {"notes": ["The free electrons' plasma energy is 3.72 eV (3.6 along a, 2.3 along b and 4.8 along c). The plasmon is given for light polarised along c, where the crystal conducts best. That polarisation's ε₁ first rises through zero at 1.31 eV, but with an ε₂ of 25 that is too damped to count as a plasmon. The lowest zero that is sharp, or has little loss, is the plasmon at 14.24 eV.", "Up to 8 eV, the mean ε₂ of the transitions between bands has a local peak of 33 at 1.8 eV. For light polarised along c, the ε₂ of the transitions between bands is already over 1 at 0.3 eV, the lowest energy that is looked at, so no onset is given. A clear window, in which it stays under 1 just above the plasmon, is looked for only where the plasmon lies under 5 eV.", "At 633 nm, by axis, ε is 4.4 + 25i along a, 0.10 + 37i along b and −5.2 + 35i along c. Depending on the polarisation, it reflects 55% along a, 63% along b and 65% along c, a contrast of 10 points.", "The absorption of a small sphere of it in water has no strong, clear peak between 0.5 and 5 eV, but rises to 70 μm² per μm³ by 5 eV. The sphere's plasmon needs ε₁ near −3.5 and a small ε₂.", "From 0.31 eV to 1.31 eV, ε₁ is negative for one polarisation and positive for another, and that is the widest of several such stretches. But to count as hyperbolic it has to be larger in size than ε₂ in both, and no such range is 0.05 eV wide. Within that stretch it comes nearest at 0.69 eV, where ε is −29 + 45i along a, 22 + 50i along b and −62 + 56i along c."]}, "run_times": {"this_property": ["r²SCAN single point with independent-particle optics (14 atoms, 240 k-points, 120-point k-mesh for the optics, 171 bands, k·p interpolation between the k-points): 1.9 min on 4 vCPUs (AMD EPYC)."]}}